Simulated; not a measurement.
{"formula": "Mg3ZnO4", "space_group": "P-43m", "property": "point defect", "of": {"defect": "interstitial Mg"}, "method": {"name": "DD-RSH-CAM supercell at one k-point, with the atoms held where r²SCAN left them after a search in PBEsol, and corrected for its size", "program": "VASP 6.6.1, with our DFT code for the band gap and the permittivities, and pydefect 0.10.1 for the correction"}, "notes": ["Charges from +2 to 0 were calculated, in a supercell of 72 atoms whose images lie 10.2 Å apart. There, at one mean-value k-point, away from Γ, VASP relaxed six defect structures with PBEsol, and then, with r²SCAN, the best at each charge that the defect held. A relaxation stops, often at its first step in the second functional, once it is predicted to gain under 4 meV more in the first or 8 meV in the second, and that gain is counted. One that runs out of steps may have up to 50 meV left. The size correction (after Kumagai and Oba) uses a static permittivity of 6.3.", "Only its likeliest places were calculated, so a lower one may have been missed. Only the nearest neighbours are listed, so longer bonds may be left out.", "In our tests on nine oxides of Zn, Cd or main-group metals, DD-RSH-CAM's gap was always wider than the measured one, by 0.7 eV on average. So this gap may be too wide, and levels may lie nearer one edge or both than is given.", "The remaining notes are on the crystal's structure and ground state.", "The gap in r²SCAN is typically 20 to 30% too narrow, by our tests."], "caution": "Some of these results are doubtful; see the notes after them.", "structure": {"cell": {"a": 4.557}, "sites": [["Mg", "3c", 0, 0.5, 0.5], ["Zn", "1a", 0, 0, 0], ["O", "4e", 0.2518, 0.2518, 0.2518]], "relaxed_in": "r²SCAN", "starting_structure": "a calculated one from the Alexandria database"}, "values": {"host_band_gap_eV": 6.49, "stable_charges": [2, 1, 0], "further_charges_may_be_stable": true, "transition_levels": [{"charges": "+2/+1", "above_valence_band_eV": 5.6, "below_conduction_band_eV": 0.89}, {"charges": "+1/0", "above_valence_band_eV": null, "below_conduction_band_eV": null}]}, "ground_state": {"method": "r²SCAN", "program": "our DFT code", "energy_above_hull_meV_per_atom": 107, "magnetic_order": "none"}, "notes_on_the_results": {"notes": ["VASP then ran DD-RSH-CAM on three of the defect's structures and on the perfect cell, with the atoms held. Those are the states that were stable in r²SCAN or might become so, and the hybrid hasn't tested any other charge. The valence-band top is the perfect cell's highest level, moved by r²SCAN's step from its k-point to the true top, and the gap of 6.5 eV is DD-RSH-CAM's by our DFT code. DD-RSH-CAM's share of exact exchange falls from 100% at short range to 32% at long range, which is the inverse of the crystal's electronic permittivity, and is half way between at 0.4 Å.", "As the Fermi level rises through the gap, the defect's charge goes from +2 to +1, then 0. (+2/+1) lies 5.60 eV above the valence-band top and 0.89 eV below the conduction-band bottom. (+1/0) isn't settled: at a charge of 0, a further electron may well be held like the one before it, but this method can't show by how much. It isn't known whether the defect can turn negative.", "Counting from the valence-band top, the study from r²SCAN's energies, in HSE06's gap of 4.5 eV, has (+2/+1) at 3.33 eV; (+1/0) not settled. That puts (+2/+1) 1.12 eV below HSE06's conduction-band bottom. That study's energy at a charge of +1 isn't plain r²SCAN's, whose self-interaction tends to spread a carrier. The trapped electron's energy is taken from its orbital, as calculated in the same structure without that carrier. Not all of that study's levels are settled.", "At a charge of +2, it has 4 O at 1.90 Å. At a charge of +1, with one unpaired electron and 33% of the atoms' spin on one Zn, it has 4 O at 1.92 to 2.00 Å.", "With self-interaction taken out, the study in r²SCAN traps an electron 1.12 eV from the conduction-band bottom, at a charge of +1. Methods can differ by half an eV or more on such a carrier, even on one structure.", "These further numbers aren't settled. Another state at a charge of +1 isn't counted, since a carrier has a wide orbital, which in so small a cell gains too much by exchange with itself. If it is counted, then by DD-RSH-CAM's own states, at +2 and +1, (+2/+1) lies 0.99 eV below the conduction-band bottom. The energy of so spread an electron depends on the cell. At its one k-point, the perfect crystal's lowest empty level lies 0.76 eV above the conduction-band bottom, and the electron gains up to 0.60 eV by exchange with itself.", "The remaining notes are on the crystal's structure and ground state.", "Another structure of this formula, one from the Materials Project in space group Pm-3m, lies 85 meV per atom below the crystal."], "on_the_method": {"known_error": "This sort of defect wasn't checked systematically, but donors' levels deeper than 0.1 eV were 0.4 eV from measured ones on average, and anion vacancies' 0.2 eV."}}, "run_times": {"this_property": ["Our DFT code, r²SCAN DFPT permittivity and Born charges with their ground state (8 atoms, 5×5×5 k-mesh, further k-points of its own for the field's response): 13 s on 4 vCPUs (AMD EPYC).", "Our DFT code, RPA@r²SCAN dielectric matrix at one q-point with its ground state (8 atoms, 4 k-points, 850 empty bands, 150 eV screening cutoff): 11 s on 4 vCPUs (AMD EPYC).", "Our DFT code, DD-RSH-CAM single point (8 atoms, 54 k-points): 9 s on 16 vCPUs (AMD EPYC).", "Our DFT code, DD-RSH-CAM's screened stand-in single point with band energies (8 atoms, 54 k-points, bands at 1 k-point): 12 s on 16 vCPUs (AMD EPYC).", "Our DFT code, r²SCAN single point (8 atoms, 5×5×5 k-mesh): 5 s on 4 vCPUs (AMD EPYC).", "Our DFT code, HSE06 single point with band energies (8 atoms, 54 k-points, bands at 1 k-point): 9 s on 16 vCPUs (AMD EPYC).", "Our DFT code, r²SCAN single point with band energies (8 atoms, 256 k-points, bands at 4 k-points): 7 s on 4 vCPUs (AMD EPYC).", "Our DFT code, r²SCAN DFPT Γ-point phonons, permittivity and Born charges with their ground state (8 atoms, 5×5×5 k-mesh, further k-points of its own for the field's response): 24 s on 4 vCPUs (AMD EPYC).", "pydefect, finite-size charge corrections, 12 runs: 2 to 4 s each on 4 vCPUs (AMD EPYC), summing to 34 s.", "Its runs, timed or not, include those on the perfect crystal, and the semilocal search for the defect's structures."]}}